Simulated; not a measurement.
{"formula": "FePd12In3", "space_group": "P4/mmm", "property": "relaxed structure and formation energy", "method": {"name": "r²SCAN", "program": "dft", "known_error": "On magnetic metals in our tests, it missed measured formation enthalpies by 0.08 eV per atom and volumes by 2% on average. Its competing phases and elements may have used any of our builds. Put on one zero, their energies agreed within 0.13 meV per atom in nine of ten, but about one magnetic run in fifty ended in another state."}, "notes": ["A learned potential took the relaxation's first steps, and DFT finished it. No distortion of lower symmetry was looked for, except any that an order of spins or orbitals brings, so the crystal may be unstable against one.", "The hull is built from a list of measured and predicted phases of these elements, in the same method. Most of those were relaxed by a learned potential and then loosely by DFT, which in a few left the potential's cell as it was.", "In our tests the cohesive energies of 22 transition metals missed by 0.4 eV per atom on average, and a compound carries its elements' errors in proportion.", "The states at the Fermi level are averaged over about 0.1 eV.", "A label such as Pd1 counts that element's sites, in the structure's order.", "Our list of phases has no other structure of this formula, so none was compared.", "r²SCAN puts the magnetic metals Cr, Fe and Co too low in energy beside many of their compounds, so one that has been made can seem unstable, most of all where that element is among its competing phases. In our tests, the formation energies of CoSb, Co₂P, Zr₂Co, HfCo₂, FeGe, FeSi and Cr₃Si lay about 0.1 to 0.2 eV per atom above measured ones, but those of Pt's alloys with Cr or Fe (CrPt₃, FePt, FePt₃ and Fe₃Pt) lay about as far below.", "r²SCAN can give a metal moments that are too large, or that the real one lacks, and can choose the wrong order."], "caution": "Some of these results are doubtful; see the notes after them.", "values": {"formation_energy_eV_per_atom": -0.393, "energy_above_hull_meV_per_atom": 24, "cohesive_energy_eV_per_atom": 4.21, "band_gap_eV": 0.0, "states_at_fermi_level_per_eV_per_atom": 0.66, "unenhanced_sommerfeld_coefficient_mJ_per_K2_per_mol_of_atoms": 1.55, "density_g_per_cm3": 11.17, "volume_Å3_per_atom": 15.59, "magnetic_order": "antiferromagnetic", "kind_of_order_is_decided_in_this_method": false, "net_moment_μB_per_formula_unit": 0.0, "dimensions_of_bonding": 3, "is_polar": false, "nearest_neighbours_Å": {"Fe–Pd": 2.7, "Pd–Pd": 2.7, "Pd–In": 2.81}, "neighbours": {"Fe": "12 Pd (8 at 2.70 and 4 at 2.81 Å) [cuboctahedron]", "Pd1": "8 Pd at 2.70 Å and 4 Fe at 2.81 Å [cuboctahedron]", "Pd2, Pd3 and Pd5": "4 In at 2.81 to 2.83 Å and 8 Pd at 2.81 to 2.84 Å [cuboctahedron]", "Pd4": "2 Fe at 2.70 Å, 8 Pd (2 at 2.70, 4 at 2.81 and 2 at 2.83 Å) and 2 In at 2.85 Å [cuboctahedron]", "In1 and In2": "12 Pd at 2.81 to 2.85 Å [cuboctahedron]"}, "shortest_distances_of_other_pairs_Å": {"Fe–In": 3.87, "Fe–Fe": 3.98, "In–In": 3.98}, "lowest_mixture_of_other_formulas": [{"formula": "Pd3In", "space_group": "I4/mmm", "share_of_atoms": 0.75, "formation_energy_eV_per_atom": -0.503, "structure_is_from": "the Materials Project"}, {"formula": "Fe2Pd7", "space_group": "Fmmm", "share_of_atoms": 0.188, "formation_energy_eV_per_atom": -0.157, "structure_is_by_analogy": true}, {"formula": "FePd2", "space_group": "I4/mmm", "share_of_atoms": 0.062, "formation_energy_eV_per_atom": -0.161, "structure_is_from": "Alexandria"}], "energy_above_that_mixture_meV_per_atom": 24}, "structure": {"cell": {"a": 3.977, "c": 15.768}, "sites": [["Fe", "1a", 0, 0, 0], ["Pd", "1c", 0.5, 0.5, 0], ["Pd", "1d", 0.5, 0.5, 0.5], ["Pd", "2h", 0.5, 0.5, 0.2435], ["Pd", "4i", 0, 0.5, 0.1159], ["Pd", "4i", 0, 0.5, 0.3719], ["In", "1b", 0, 0, 0.5], ["In", "2g", 0, 0, 0.2454]], "relaxed_in": "r²SCAN", "before_relaxation": {"source": "a calculated one from the Alexandria database", "space_group": "P4/mmm", "cell": {"a": 4.009, "c": 15.937}, "sites": [["Fe", "1a", 0, 0, 0], ["Pd", "1c", 0.5, 0.5, 0], ["Pd", "1d", 0.5, 0.5, 0.5], ["Pd", "2h", 0.5, 0.5, 0.2434], ["Pd", "4i", 0, 0.5, 0.1158], ["Pd", "4i", 0, 0.5, 0.3718], ["In", "1b", 0, 0, 0.5], ["In", "2g", 0, 0, 0.2452]]}}, "notes_on_the_results": {"notes": ["The formation energy is relative to ferromagnetic bcc Fe, fcc Pd (ferromagnetic in r²SCAN, unlike the real metal; the moments lower that metal by about 10 meV per Pd atom) and tetragonal In.", "The magnetic order is undecided, since the lowest states are too close to rank with confidence."]}, "run_times": {"relaxation_and_ground_state": ["The learned potential PET-OMat, first guess at the structure, which DFT may not use (16 atoms): 12 s on 4 vCPUs (Intel Xeon).", "r²SCAN single point, 2 runs (16 atoms): 20 s (32 k-points, spin-polarised) and 22 s (243 k-points, light settings) on 4 vCPUs (Intel Xeon).", "r²SCAN single point, 13 runs (spin-polarised): from 14 s (16 atoms, 256 k-points, light settings) to 3.4 min (64 atoms, 64 k-points, light settings) on 16 vCPUs (Intel Xeon), summing to 14 min.", "r²SCAN relaxation (16 atoms, 196 k-points, spin-polarised, 6 steps): 27 s on 16 vCPUs (Intel Xeon).", "r²SCAN single point with band energies (32 atoms, 576 k-points, bands at 77 k-points, spin-polarised): 2.5 min on 16 vCPUs (Intel Xeon).", "Together these used 4.5 vCPU-hours."]}}